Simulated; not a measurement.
{"formula": "MoCoB3", "space_group": "Cmcm", "property": "relaxed structure and formation energy", "method": {"name": "r²SCAN", "program": "dft", "known_error": "On alloys and other crystals with few anions or none in our tests, it missed measured formation enthalpies by 0.05 eV per atom and volumes by 1.5% on average. Its competing phases and elements may have used any of our builds. Put on one zero, their energies agreed within 0.13 meV per atom in nine of ten, but about one magnetic run in fifty ended in another state."}, "notes": ["A learned potential took the relaxation's first steps, and DFT finished it. No distortion of lower symmetry was looked for, except any that an order of spins or orbitals brings, so the crystal may be unstable against one.", "The hull is built from a list of measured and predicted phases of these elements, in the same method. Most of those were relaxed by a learned potential and then loosely by DFT, which in a few left the potential's cell as it was.", "In our tests the cohesive energies of 22 transition metals missed by 0.4 eV per atom on average, and a compound carries its elements' errors in proportion.", "The states at the Fermi level are averaged over about 0.1 eV.", "A label such as B1 counts that element's sites, in the structure's order.", "The formation energy is relative to bcc Mo, ferromagnetic fcc Co (lower in r²SCAN than its usual form) and α-rhombohedral B.", "Our list of phases has no other structure of this formula, so none was compared.", "r²SCAN puts the magnetic metals Cr, Fe and Co too low in energy beside many of their compounds, so one that has been made can seem unstable, most of all where that element is among its competing phases. In our tests, the formation energies of CoSb, Co₂P, Zr₂Co, HfCo₂, FeGe, FeSi and Cr₃Si lay about 0.1 to 0.2 eV per atom above measured ones, but those of Pt's alloys with Cr or Fe (CrPt₃, FePt, FePt₃ and Fe₃Pt) lay about as far below."], "structure": {"cell": {"a": 3.092, "b": 17.69, "c": 3.036}, "sites": [["Mo", "4c", 0, 0.0746, 0.25], ["Co", "4c", 0, 0.7953, 0.25], ["B", "4c", 0, 0.3706, 0.25], ["B", "4c", 0, 0.4742, 0.25], ["B", "4c", 0, 0.6825, 0.25]], "relaxed_in": "r²SCAN", "before_relaxation": {"source": "a calculated one from the Alexandria database", "space_group": "Cmcm", "cell": {"a": 3.121, "b": 17.776, "c": 3.049}, "sites": [["Mo", "4c", 0, 0.0743, 0.25], ["Co", "4c", 0, 0.7952, 0.25], ["B", "4c", 0, 0.3712, 0.25], ["B", "4c", 0, 0.4741, 0.25], ["B", "4c", 0, 0.6818, 0.25]]}}, "values": {"formation_energy_eV_per_atom": -0.313, "energy_above_hull_meV_per_atom": 71, "cohesive_energy_eV_per_atom": 6.1, "band_gap_eV": 0.0, "states_at_fermi_level_per_eV_per_atom": 0.33, "unenhanced_sommerfeld_coefficient_mJ_per_K2_per_mol_of_atoms": 0.78, "density_g_per_cm3": 7.49, "volume_Å3_per_atom": 8.3, "magnetic_order": "none", "dimensions_of_bonding": 3, "is_polar": false, "nearest_neighbours_Å": {"B–B": 1.77, "Co–B": 1.99, "Mo–B": 2.33}, "neighbours": {"Mo": "12 B at 2.33 to 2.46 Å, 2 Co at 2.76 Å and 6 Mo (4 at 3.04 and 2 at 3.09 Å)", "Co": "7 B (1 at 1.99, 2 at 2.04 and 4 at 2.20 Å), 4 Co at 2.69 Å and 2 Mo at 2.76 Å", "B1": "3 B (2 at 1.79 and 1 at 1.83 Å), 2 Co at 2.04 Å and 4 Mo at 2.37 Å", "B2": "3 B (2 at 1.77 and 1 at 1.83 Å) and 6 Mo (4 at 2.33 and 2 at 2.35 Å)", "B3": "2 B at 1.79 Å (116° apart), 5 Co (1 at 1.99 and 4 at 2.20 Å) and 2 Mo at 2.46 Å"}, "lowest_mixture_of_other_formulas": [{"formula": "MoB2", "space_group": "R-3m", "share_of_atoms": 0.6, "formation_energy_eV_per_atom": -0.449, "structure_is_from": "the Materials Project"}, {"formula": "CoB", "space_group": "Pnma", "share_of_atoms": 0.4, "formation_energy_eV_per_atom": -0.287, "structure_is_from": "the Materials Project"}], "energy_above_that_mixture_meV_per_atom": 71}, "notes_on_the_results": {"notes": ["No lower state came from starting with parallel or opposed spins."]}, "run_times": {"relaxation_and_ground_state": ["The learned potential PET-OMat, first guess at the structure, which DFT may not use (10 atoms): 9 s on 4 vCPUs (AMD EPYC).", "r²SCAN single point, 9 runs (10 atoms): from 8 s (480 k-points, light settings) to 23 s (384 k-points, spin-polarised, light settings) on 4 vCPUs (AMD EPYC), summing to 2.1 min.", "r²SCAN single point, 4 runs (20 atoms, spin-polarised, light settings): from 13 s (196 k-points) to 20 s (240 k-points) on 16 vCPUs (AMD EPYC), summing to 66 s.", "r²SCAN relaxation (10 atoms, 560 k-points, 7 steps): 11 s on 16 vCPUs (AMD EPYC).", "r²SCAN single point with band energies (10 atoms, 640 k-points, bands at 434 k-points): 8 s on 16 vCPUs (AMD EPYC).", "Together these used 32 vCPU-minutes."]}}